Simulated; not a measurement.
{"material": "amorphous SiO₂/largely crystalline HfO₂ with an oxide layer of 50% Dy and 50% Y", "family": "dipole layers between amorphous silica and largely crystalline hafnia", "design": {"dopant": "Dy", "codopant": "Y", "share": 50}, "added_cations_1e14_per_cm2": {"Dy": 3.63, "Y": 3.63}, "method": "Learned potentials made this structure. NEP89 quenched the two films, and PET-MAD relaxed them, and then, with every mass set to 25 u, melted the middle of the stack at 5000 K, held it at 3200 K for 4.5 ps, cooled it to 1400 K in 9 ps and then to 100 K, and relaxed it. r²SCAN in our DFT code at 500 eV (PAW, Γ point, dipole correction) then relaxed it for up to 12 steps, towards 0.12 eV/Å. Atoms tagged 0 stayed where the potentials put them, and those tagged 2 moved as one body. The undoped stacks' and crystalline oxides' values were calculated beforehand in our DFT code, with the same PAW files. A threshold shift is the vacuum step of a blank, which is the same stack with a layer of HfO₂, less this stack's. The learned potential is poor for open 4f shells, so it melted Y in place of Dy, and only the DFT relaxation tells the two apart. There Dy is trivalent, with its 4f electrons held in the core, so their levels are left out of the gap.", "check_against_measurements": "This method missed its check: for six elements, differences between mean shifts were 0.32 V off, where 0.25 was allowed and predicting no change gives 0.44. That supports a large change's direction, and not its size. The other quantities are unchecked. Measured with Dy alone, in other stacks: about −0.25 V from a 1 nm cap, of which an unknown share reached the interface (Van Elshocht et al., Journal of Vacuum Science and Technology B 27, 209, 2009). Measured with Y alone, in other stacks: −0.14 V for 0.1 nm of its oxide, and −0.22 V for 0.7 nm (Zheng et al., IEEE Transactions on Electron Devices, 2022).", "limits": "There is no silicon channel, gate metal or fixed charge, and the layer was put at the interface by hand. The potentials have no explicit long-range electrostatics. PET-MAD's energies favour large dipoles more than r²SCAN's do, so it probably exaggerates differences between layers. The slab's free faces can set its gap. The melt's height is fixed by an assumed volume for each oxide, which the added thickness mostly repeats.", "note": "This is one small glass. Its step scatters from glass to glass by 0.6 to 1.2 V, depending on the layer, so only the mean of many is a prediction. A state's shares are as our DFT code divides it among the atoms, and another division would give other shares.", "caution": "Some of these results are doubtful; see the notes after them.", "zero_of_the_shifts": "The blank only adds HfO₂ to HfO₂, which should shift nothing, yet its vacuum step lies 0.26 ± 0.05 V from that of the stack with no layer, for an unknown cause. So the zero of these shifts is unsure by about that much, and those from the blank were mostly more negative than the measured ones.", "threshold_shift_of_all_cells_V": {"mean": -0.301, "standard_error": 0.07, "cells": 128, "mean_from_the_stack_with_no_layer": -0.036}, "r2SCAN": {"vacuum_step_hafnia_less_silica_eV": -1.147, "slab_gap_eV": 4.181, "highest_filled_state_shares": {"O": 0.94, "Si": 0.0, "Hf": 0.03, "Y": 0.0, "Dy": 0.02}, "lowest_empty_state_shares": {"O": 0.4, "Si": 0.0, "Hf": 0.6, "Y": 0.0, "Dy": 0.0}, "threshold_shift_V": -0.644, "largest_force_left_eV_per_angstrom": 0.091, "dopants": {"Dy": {"effective_coordination_number": 5.45, "oxygen_bond_angstrom": 2.272, "share_of_its_oxygens_on_Si": 0.33, "share_of_its_oxygens_on_Hf": 0.67}, "Y": {"effective_coordination_number": 5.78, "oxygen_bond_angstrom": 2.28, "share_of_its_oxygens_on_Si": 0.47, "share_of_its_oxygens_on_Hf": 0.53}}, "Si_O_Si_bridges": 43, "oxygens_on_one_Si": 10, "O_O_bonds": 0}, "structure_from_the_learned_potentials": {"cell_angstrom": [10.5, 10.5, 29.0], "elements": "O O Si O Si O Si O O O O Si O Si O O Si O O O O O O Si O O O O Si O O O Si Si Si O O Si O O Si O Si O O Si Si O O Si O Si Si O Si Si O O O O O O O O O O O Si O O Si Si Hf O O Hf O Hf Hf O O O O O O Hf O Hf O O O O O Hf Hf O Hf Hf O O Hf Hf O O Hf Hf Hf O O Hf O Hf O O O O O O Hf Hf O O O Hf O Hf O O O O O O O O O O O O Hf O O O Hf Hf Y Y Dy Y O O O O O O O O Dy O Dy O O Y Dy O", "tags": "11100011000100101010111111001111011110100100110001010000101110011011010122222211221222221121222212211121121121211122221212121121112111112112112111111111111111111111", "positions_angstrom": [[8.023, 3.288, 10.246], [3.419, 5.542, 9.686], [0.475, 5.295, 12.123], [10.055, 2.446, 8.869], [4.059, 4.326, 5.919], [10.076, 6.903, 7.711], [2.623, 6.7, 10.465], [10.287, 9.504, 11.278], [9.13, 8.247, 5.833], [6.52, 6.773, 7.674], [8.006, 0.011, 5.765], [4.506, 9.154, 10.584], [5.602, 4.932, 5.854], [1.937, 6.441, 5.612], [1.341, 7.26, 9.624], [5.473, 0.71, 6.502], [4.781, 3.006, 15.486], [7.048, 4.171, 7.906], [6.593, 7.194, 12.461], [9.766, 10.467, 7.618], [8.676, 0.292, 9.958], [5.471, 8.236, 9.649], [3.997, 0.104, 9.993], [2.918, 1.214, 9.384], [5.252, 3.56, 9.465], [10.084, 6.53, 12.63], [3.003, 5.303, 5.073], [2.064, 6.485, 7.237], [8.707, 9.362, 10.712], [7.558, 5.722, 15.149], [2.908, 2.848, 9.667], [4.538, 5.61, 12.262], [3.913, 1.186, 6.346], [6.519, 8.778, 12.747], [6.789, 4.114, 9.529], [8.858, 3.708, 14.391], [1.943, 6.018, 11.772], [9.46, 9.825, 6.128], [6.628, 5.486, 10.415], [7.665, 1.368, 7.959], [1.809, 9.397, 5.869], [7.86, 9.42, 12.075], [6.841, 5.403, 6.851], [6.835, 9.361, 7.878], [5.258, 9.499, 11.974], [9.652, 3.06, 10.387], [6.793, 7.977, 8.733], [0.389, 10.054, 5.344], [3.007, 0.001, 5.636], [7.367, 4.313, 14.361], [3.948, 2.685, 5.627], [3.773, 4.104, 9.011], [1.074, 7.456, 8.072], [0.328, 6.162, 5.306], [9.141, 1.09, 8.634], [9.542, 6.713, 6.184], [1.582, 6.952, 14.789], [3.537, 4.511, 7.4], [1.384, 0.334, 12.694], [6.89, 4.587, 12.841], [10.395, 4.426, 10.849], [3.166, 1.264, 7.791], [1.465, 8.93, 7.432], [10.147, 1.877, 11.422], [3.307, 8.101, 10.917], [2.218, 7.992, 5.107], [6.418, 9.082, 14.313], [6.096, 5.721, 11.978], [8.254, 5.712, 6.071], [1.506, 0.655, 9.988], [6.946, 0.243, 7.008], [0.574, 0.517, 11.322], [9.836, 8.786, 23.489], [2.832, 2.288, 21.92], [8.081, 4.692, 23.916], [8.085, 0.878, 22.401], [9.83, 2.29, 21.918], [4.583, 0.878, 22.404], [2.971, 2.362, 19.812], [1.248, 6.258, 20.239], [2.833, 7.536, 21.904], [1.084, 9.93, 23.921], [5.834, 6.292, 17.887], [8.087, 9.934, 23.922], [9.834, 5.009, 22.101], [6.335, 8.787, 23.493], [6.333, 10.263, 22.112], [1.086, 6.124, 22.384], [2.988, 1.241, 18.158], [7.828, 3.147, 18.985], [4.581, 9.934, 23.927], [0.96, 1.24, 20.221], [9.839, 7.536, 21.901], [2.835, 3.542, 23.502], [6.334, 3.545, 23.497], [8.082, 2.248, 23.873], [4.363, 10.209, 18.374], [9.832, 3.543, 23.5], [9.836, 10.263, 22.105], [6.361, 3.247, 15.075], [2.88, 8.177, 15.987], [9.792, 6.862, 19.768], [4.586, 2.246, 23.877], [4.52, 0.974, 20.27], [4.342, 5.079, 18.426], [1.084, 0.877, 22.4], [9.652, 2.735, 19.592], [8.527, 8.544, 19.682], [1.084, 7.488, 23.86], [9.831, 9.952, 19.955], [1.084, 4.686, 23.917], [1.019, 5.237, 17.973], [7.466, 8.716, 16.96], [4.386, 6.227, 20.196], [6.334, 5.01, 22.096], [8.087, 7.494, 23.855], [6.329, 2.289, 21.917], [2.836, 5.007, 22.103], [2.671, 7.728, 19.713], [8.085, 6.127, 22.382], [0.856, 8.715, 20.052], [4.586, 4.691, 23.918], [8.033, 6.117, 20.31], [2.834, 8.785, 23.492], [10.047, 10.144, 18.04], [9.332, 9.11, 16.396], [1.08, 2.243, 23.874], [10.472, 2.124, 17.89], [4.843, 3.39, 19.533], [2.523, 9.205, 17.988], [6.336, 7.54, 21.903], [4.147, 6.747, 15.289], [4.444, 3.932, 16.749], [0.921, 9.35, 16.002], [8.308, 0.97, 20.281], [10.127, 4.624, 19.291], [4.588, 7.493, 23.855], [9.481, 8.053, 14.747], [6.393, 2.043, 19.679], [2.834, 10.261, 22.108], [2.756, 6.51, 17.947], [4.512, 8.768, 19.692], [4.585, 6.126, 22.382], [1.292, 0.383, 17.374], [6.536, 0.098, 15.959], [10.006, 2.472, 15.742], [2.911, 1.02, 14.181], [3.069, 5.394, 13.843], [8.134, 8.157, 9.731], [0.409, 4.472, 16.294], [2.417, 4.007, 18.859], [0.921, 4.461, 13.432], [10.262, 6.913, 17.804], [4.696, 1.368, 15.602], [4.772, 9.145, 16.684], [6.12, 0.77, 18.132], [6.172, 7.262, 15.892], [2.931, 9.368, 14.418], [6.427, 7.508, 19.617], [3.714, 3.285, 14.281], [8.755, 0.43, 15.729], [9.943, 5.847, 14.802], [0.745, 8.619, 13.598], [1.419, 1.438, 15.656]]}, "structure_after_r2SCAN": {"cell_angstrom": [10.5, 10.5, 29.0], "elements": "O O Si O Si O Si O O O O Si O Si O O Si O O O O O O Si O O O O Si O O O Si Si Si O O Si O O Si O Si O O Si Si O O Si O Si Si O Si Si O O O O O O O O O O O Si O O Si Si Hf O O Hf O Hf Hf O O O O O O Hf O Hf O O O O O Hf Hf O Hf Hf O O Hf Hf O O Hf Hf Hf O O Hf O Hf O O O O O O Hf Hf O O O Hf O Hf O O O O O O O O O O O O Hf O O O Hf Hf Y Y Dy Y O O O O O O O O Dy O Dy O O Y Dy O", "tags": "11100011000100101010111111001111011110100100110001010000101110011011010122222211221222221121222212211121121121211122221212121121112111112112112111111111111111111111", "positions_angstrom": [[8.001, 3.249, 10.232], [3.42, 5.537, 9.661], [0.464, 5.258, 12.058], [10.055, 2.446, 8.869], [4.059, 4.326, 5.919], [10.076, 6.903, 7.711], [2.626, 6.687, 10.454], [10.27, 9.466, 11.207], [9.13, 8.247, 5.833], [6.52, 6.773, 7.674], [8.006, 0.011, 5.765], [4.498, 9.147, 10.571], [5.602, 4.932, 5.854], [1.937, 6.441, 5.612], [1.342, 7.255, 9.618], [5.473, 0.71, 6.502], [4.778, 2.857, 15.326], [7.048, 4.171, 7.906], [6.59, 7.146, 12.374], [9.766, 10.467, 7.618], [8.65, 0.279, 9.94], [5.46, 8.244, 9.628], [3.977, 0.102, 9.997], [2.903, 1.211, 9.379], [5.238, 3.517, 9.447], [10.072, 6.482, 12.574], [3.003, 5.303, 5.073], [2.064, 6.485, 7.237], [8.693, 9.342, 10.682], [7.536, 5.584, 15.061], [2.89, 2.843, 9.67], [4.519, 5.57, 12.2], [3.913, 1.186, 6.346], [6.514, 8.718, 12.701], [6.773, 4.079, 9.514], [8.847, 3.593, 14.252], [1.932, 5.987, 11.736], [9.46, 9.825, 6.128], [6.603, 5.467, 10.358], [7.665, 1.368, 7.959], [1.809, 9.397, 5.869], [7.842, 9.396, 12.042], [6.841, 5.403, 6.851], [6.835, 9.361, 7.878], [5.253, 9.476, 11.962], [9.632, 3.039, 10.376], [6.793, 7.977, 8.733], [0.389, 10.054, 5.344], [3.007, 0.001, 5.636], [7.358, 4.193, 14.247], [3.948, 2.685, 5.627], [3.765, 4.092, 9.008], [1.074, 7.456, 8.072], [0.328, 6.162, 5.306], [9.141, 1.09, 8.634], [9.542, 6.713, 6.184], [1.545, 6.814, 14.715], [3.537, 4.511, 7.4], [1.349, 0.253, 12.642], [6.861, 4.513, 12.744], [10.38, 4.409, 10.782], [3.166, 1.264, 7.791], [1.465, 8.93, 7.432], [10.122, 1.84, 11.398], [3.309, 8.086, 10.901], [2.218, 7.992, 5.107], [6.407, 8.956, 14.27], [6.076, 5.676, 11.919], [8.254, 5.712, 6.071], [1.484, 0.648, 9.955], [6.946, 0.243, 7.008], [0.546, 0.476, 11.282], [9.767, 8.541, 23.347], [2.764, 2.044, 21.778], [8.013, 4.448, 23.773], [8.016, 0.633, 22.258], [9.762, 2.046, 21.775], [4.515, 0.633, 22.261], [2.933, 2.163, 19.673], [1.179, 6.023, 20.088], [2.764, 7.291, 21.762], [1.016, 9.685, 23.779], [5.78, 6.116, 17.755], [8.019, 9.69, 23.779], [9.766, 4.764, 21.959], [6.266, 8.542, 23.351], [6.264, 10.018, 21.969], [1.017, 5.879, 22.241], [2.939, 1.047, 18.025], [7.778, 2.941, 18.879], [4.512, 9.689, 23.784], [0.885, 1.03, 20.063], [9.771, 7.292, 21.759], [2.766, 3.297, 23.36], [6.265, 3.3, 23.355], [8.013, 2.004, 23.73], [4.293, 10.001, 18.287], [9.764, 3.298, 23.357], [9.767, 10.018, 21.963], [6.358, 3.104, 14.934], [2.84, 8.004, 15.896], [9.716, 6.612, 19.62], [4.517, 2.002, 23.735], [4.454, 0.759, 20.139], [4.303, 4.884, 18.288], [1.016, 0.632, 22.257], [9.613, 2.49, 19.437], [8.469, 8.303, 19.534], [1.015, 7.243, 23.717], [9.768, 9.708, 19.828], [1.016, 4.442, 23.775], [0.985, 5.019, 17.85], [7.414, 8.564, 16.888], [4.336, 5.996, 20.062], [6.266, 4.765, 21.953], [8.018, 7.249, 23.712], [6.261, 2.044, 21.774], [2.767, 4.762, 21.961], [2.61, 7.508, 19.59], [8.016, 5.882, 22.239], [0.806, 8.493, 19.942], [4.517, 4.446, 23.775], [7.955, 5.87, 20.164], [2.765, 8.54, 23.349], [10.016, 9.948, 17.934], [9.265, 8.963, 16.294], [1.011, 1.999, 23.732], [10.411, 1.928, 17.708], [4.8, 3.175, 19.375], [2.454, 9.013, 17.883], [6.267, 7.295, 21.76], [4.113, 6.59, 15.2], [4.415, 3.775, 16.586], [0.861, 9.186, 15.884], [8.234, 0.73, 20.145], [10.081, 4.376, 19.148], [4.519, 7.248, 23.712], [9.423, 7.909, 14.656], [6.35, 1.831, 19.557], [2.765, 10.016, 21.966], [2.709, 6.308, 17.814], [4.44, 8.545, 19.587], [4.516, 5.881, 22.24], [1.24, 0.214, 17.242], [6.494, -0.042, 15.899], [10.006, 2.3, 15.548], [2.921, 0.872, 14.06], [3.044, 5.255, 13.768], [8.134, 8.131, 9.711], [0.406, 4.285, 16.151], [2.387, 3.798, 18.713], [0.903, 4.378, 13.333], [10.206, 6.685, 17.665], [4.694, 1.226, 15.466], [4.722, 8.983, 16.586], [6.052, 0.563, 18.033], [6.139, 7.112, 15.793], [2.88, 9.224, 14.344], [6.376, 7.299, 19.484], [3.724, 3.132, 14.112], [8.724, 0.289, 15.627], [9.922, 5.724, 14.738], [0.716, 8.505, 13.555], [1.419, 1.259, 15.521]]}, "notes_on_the_results": {"known_limit": "Where our DFT code holds a lanthanide's 4f shell in the core, it uses pslibrary's PAW files with an added f projector. That projector was set by agreement with VASP, so a repeat in VASP isn't wholly independent. "}, "run_times": ["melt and quench of 2 cells with the learned potential PET-MAD, 64 runs (164 atoms): 2,441 to 5,552 s each on 4 vCPUs (AMD EPYC, Intel Xeon).", "r²SCAN relaxation in our DFT code, 128 runs (164 atoms): 108 to 2,228 s each on 16 vCPUs (AMD EPYC, Intel Xeon).", "HSE06 single point in our DFT code, 4 runs (164 atoms): 458 to 1,429 s each on 16 vCPUs (AMD EPYC, Intel Xeon)."]}